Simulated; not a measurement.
{"formula": "Ba3TiS5", "space_group": "I4/mcm", "property": "Seebeck coefficient against doping and temperature", "of": {"carriers": "electrons"}, "method": {"name": "Boltzmann equation at a constant relaxation time, on r²SCAN's bands with spin–orbit coupling and without rVV10", "program": "The DFT code and BoltzTraP2 26.3.1"}, "notes": ["BoltzTraP2 interpolated the bands from 88 k-points that symmetry leaves distinct, and misses further points near the edges by about 3 meV.", "Each mass is that of one parabolic band with as many electrons and the same conductivity or Seebeck coefficient.", "The values without an axis are for grains of all orientations side by side.", "While one sign of carrier conducts, the coefficient depends on how the relaxation time changes with energy, and not on its length. The second set of values has scattering in proportion to the density of states, which in doped crystals missed measurements by more, nearly always falling short, and sometimes had the wrong sign.", "The highest power factor is sought among the dopings of 10¹⁷ to 10²¹ per cm³ that give the coefficient the carriers' own sign, and leave the Fermi level within 0.5 eV of the gap.", "Doping only moves the Fermi level in the static crystal's bands, which is crude at 10²¹ per cm³. Phonon drag and polarons are left out, and whether the crystal can be so doped or so heated isn't calculated.", "The remaining notes are on the crystal's structure and ground state.", "The gap in r²SCAN+rVV10 is typically 20 to 30% too narrow, by our tests."], "caution": "Some of these results are doubtful; see the notes after them.", "structure": {"cell": {"a": 8.421, "c": 13.869}, "sites": [["Ba", "4a", 0, 0, 0.25], ["Ba", "8h", 0.1612, 0.6612, 0], ["Ti", "4b", 0, 0.5, 0.25], ["S", "4c", 0, 0, 0], ["S", "16l", 0.1492, 0.6492, 0.3478]], "relaxed_in": "r²SCAN+rVV10", "starting_structure": "a measured one from the Crystallography Open Database"}, "values": {"net_doping_per_cm3": [1e+18, 1e+19, 1e+20, 1e+21], "seebeck_coefficient_microvolt_per_K": {"300 K": [-635, -438, -251, -88], "600 K": [-711, -513, -316, -117], "900 K": [-739, -541, -342, -141]}, "seebeck_coefficient_with_scattering_by_density_of_states_microvolt_per_K": {"300 K": [-543, -346, -164, -59], "600 K": [-658, -460, -267, -102], "900 K": [-709, -512, -315, -129]}, "seebeck_coefficient_by_axis_microvolt_per_K": {"a": {"300 K": [-623, -426, -239, -86], "600 K": [-706, -508, -311, -115], "900 K": [-735, -537, -339, -138]}, "c": {"300 K": [-656, -459, -270, -91], "600 K": [-720, -521, -323, -119], "900 K": [-744, -546, -347, -145]}}, "conductivity_over_relaxation_time_1e18_per_ohm_m_s": {"300 K": [0.012, 0.12, 1.2, 10], "600 K": [0.0094, 0.094, 0.93, 7.9], "900 K": [0.0074, 0.074, 0.73, 6.3]}, "conductivity_over_relaxation_time_by_axis_1e18_per_ohm_m_s": {"a": {"300 K": [0.011, 0.11, 1.1, 8.7], "600 K": [0.0085, 0.085, 0.83, 6.8], "900 K": [0.0066, 0.066, 0.64, 5.4]}, "c": {"300 K": [0.013, 0.13, 1.3, 13], "600 K": [0.011, 0.11, 1.1, 9.9], "900 K": [0.0092, 0.092, 0.91, 7.9]}}, "undoped_seebeck_coefficient_microvolt_per_K": {"900 K": 492}, "undoped_seebeck_coefficient_with_scattering_by_density_of_states_microvolt_per_K": {"900 K": 776}, "undoped_seebeck_coefficient_by_axis_microvolt_per_K": {"a": {"900 K": 406}, "c": {"900 K": 579}}, "undoped_conductivity_over_relaxation_time_1e18_per_ohm_m_s": {"900 K": 0.00024}, "undoped_conductivity_over_relaxation_time_by_axis_1e18_per_ohm_m_s": {"a": {"900 K": 0.00018}, "c": {"900 K": 0.00035}}, "undoped_carriers_of_each_sign_per_cm3": {"900 K": 8700000000000000.0}, "fermi_level_above_the_conduction_band_bottom_eV": {"300 K": [-0.12, -0.06, 0.01, 0.1], "600 K": [-0.31, -0.19, -0.06, 0.08], "900 K": [-0.51, -0.34, -0.15, 0.05]}, "conductivity_mass_in_electron_masses": {"300 K": [2.4, 2.4, 2.4, 2.8], "600 K": [3.0, 3.0, 3.0, 3.6], "900 K": [3.8, 3.8, 3.8, 4.5]}, "seebeck_mass_in_electron_masses": {"300 K": [3.0, 3.0, 3.2, 3.1], "600 K": [2.7, 2.7, 2.7, 2.2], "900 K": [2.2, 2.2, 2.2, 1.9]}, "highest_power_factor_over_relaxation_time_1e10_W_per_m_K2_s": {"300 K": 10, "600 K": 14, "900 K": 14}, "doping_at_that_power_factor_per_cm3": {"300 K": 4e+20, "600 K": 4e+20, "900 K": 5e+20}, "seebeck_coefficient_at_that_power_factor_microvolt_per_K": {"300 K": -146, "600 K": -188, "900 K": -196}, "gap_of_these_bands_eV": 1.68}, "ground_state": {"method": "r²SCAN+rVV10", "program": "dft", "energy_above_hull_meV_per_atom": 0, "magnetic_order": "none"}, "notes_on_the_results": {"notes": ["The bands have a gap of 1.68 eV, against a gap of 1.68 eV without spin–orbit coupling.", "Within 0.3 eV of their bottom, the conduction bands have minima at the zone-boundary point k = (0, 0, 1) (one valley) and at the zone-boundary point k = (0, 0, 1) (one valley, 0.30 eV higher). Here k is in the reciprocal axes of the conventional cell. Valleys with a barrier of under 15 meV between them count as one.", "The undoped values hang on the gap, and the coefficient above all on the assumption that electrons and holes have the same relaxation time. At 900 K they hold only for a perfect crystal, since a real one's defects can outnumber so few carriers. At 900 K the coefficient can be tens of μV/K off, since the sums count no state over 18 kT from the Fermi level. At 300 and 600 K the gap is too wide for the sums to give them."], "on_the_method": {"known_error": "In our only tests with gaps over 1 eV in r²SCAN, on three oxides and TiCoSb, whose gaps reach 2.2 eV, it fell short of all 14 measured coefficients, typically by a third."}}, "run_times": {"this_property": ["r²SCAN single point, 2 runs (18 atoms): 11 s (3×3×3 k-mesh) and 15 s (75 k-points) on 4 vCPUs (AMD EPYC).", "r²SCAN single point with band energies (18 atoms, 3×3×3 k-mesh, bands at 38 k-points): 11 s on 16 vCPUs (AMD EPYC).", "r²SCAN single point with band energies (18 atoms, 3×3×3 k-mesh, bands at 17 k-points): 19 s on 4 vCPUs (AMD EPYC).", "r²SCAN+SOC single point with band energies, 3 runs (18 atoms, 3×3×3 k-mesh): from 18 s (bands at 12 k-points) to 75 s (bands at 70 k-points) on 16 vCPUs (AMD EPYC), summing to 2.3 min.", "BoltzTraP2, band interpolation and Boltzmann transport (18 atoms, 18 bands, 88 irreducible k-points): 5 s on 4 vCPUs (AMD EPYC).", "BoltzTraP2, band interpolation and search for valleys (18 atoms, 18 bands, 88 irreducible k-points): 2 s on 4 vCPUs (AMD EPYC).", "Together these used 43 vCPU-minutes."]}}